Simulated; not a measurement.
{"formula": "Ca2FePt3Ge4", "space_group": "P-4m2", "property": "plasma frequency and Fermi velocity", "method": {"name": "r²SCAN", "program": "The DFT code and BoltzTraP2 26.3.1", "known_error": "In our tests on 28 metals, its plasma frequencies missed the measured ones by 13% in the median and were mostly too high, most of all in the magnets Fe and FeSn, at 1.7 and 2.6 times the measured."}, "notes": ["BoltzTraP2 interpolated the bands from 942 irreducible k-points. The sums over the Fermi surface are at 300 K, without spin–orbit coupling. The plasma frequency is Drude's, unscreened. All electrons are taken to have one mean free path λ, which isn't calculated. Correlations that make electrons heavier are left out.", "These are the figures of the magnetic order that is given, and can change much with that order.", "The remaining notes are on the crystal's structure and ground state.", "r²SCAN puts the magnetic metals Cr, Fe and Co too low in energy beside many of their compounds, so one that has been made can seem unstable, most of all where that element is among its competing phases.", "r²SCAN can give a metal moments that are too large, or that the real one lacks, and can choose the wrong order."], "structure": {"cell": {"a": 4.214, "c": 10.408}, "sites": [["Ca", "2g", 0, 0.5, 0.2478], ["Fe", "1a", 0, 0, 0], ["Pt", "1b", 0.5, 0.5, 0], ["Pt", "2g", 0, 0.5, 0.63], ["Ge", "1c", 0.5, 0.5, 0.5], ["Ge", "1d", 0, 0, 0.5], ["Ge", "2g", 0, 0.5, 0.8702]], "relaxed_in": "r²SCAN", "starting_structure": "a calculated one from the Alexandria database"}, "values": {"plasma_frequency_eV": 2.57, "rms_fermi_velocity_1e5_m_per_s": 3.33, "resistivity_times_mean_free_path_1e-16_ohm_m2": 27.0, "lowest_plasma_frequency_eV": 1.62, "highest_plasma_frequency_eV": 2.93, "resistivity_times_mean_free_path_along_best_axis_1e-16_ohm_m2": 21.3, "resistivity_times_mean_free_path_along_worst_axis_1e-16_ohm_m2": 57.2}, "ground_state": {"method": "r²SCAN", "program": "dft", "energy_above_hull_meV_per_atom": 38, "magnetic_order": "antiferromagnetic"}, "notes_on_the_results": {"notes": ["The plasma frequency is 2.93 eV in the ab plane and 1.62 along c, with a root mean square of 2.57. On their own k-mesh, these sums have 0.42 states per eV and atom at the Fermi level.", "The resistivity times λ is 21.3 × 10⁻¹⁶ Ω m² in the ab plane and 57.2 along c, with a harmonic mean of 27.0."]}, "run_times": {"this_property": ["r²SCAN single point with band energies, 11 runs (20 atoms, 288 k-points, spin-polarised): from 54 s (bands at 30 k-points) to 4.5 min (bands at 390 k-points) on 16 vCPUs (AMD EPYC), summing to 34 min.", "BoltzTraP2, band interpolation and Boltzmann transport, 5 runs (20 atoms, 20 bands): from 3 s (30 irreducible k-points) to 9 s (942 irreducible k-points) on 4 vCPUs (AMD EPYC), summing to 24 s.", "Together these used 9.0 vCPU-hours."]}}